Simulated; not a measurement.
{"material": "amorphous Sr₀.₈Hf₀.₂O₁.₂ on 4H-SiC", "family": "amorphous insulators on GaN and silicon carbide", "design": {"channel": "4H-SiC", "host": "Sr", "guest": "Hf", "share": 0.2, "nitrogen": 0}, "what": "one cell of amorphous Sr₀.₈Hf₀.₂O₁.₂", "formula": "Hf9Sr36O54", "method": "Quenched from the melt with the learned potential PET-MAD, which also gave the vibrations, and relaxed with its cell in r²SCAN (our DFT code). The gap with vibrations is from one snapshot, so its difference from the gap at rest is noisy. A gap is at Γ. It passes over one filled level for every 20 anions, and up to as many empty ones that are spread over fewer than ten atoms. The optical permittivity is from r²SCAN in VASP.", "check_against_measurements": {"summary": "Barriers for holes were compared with 18 photoemission values from three groups, mostly of simple oxides on GaN. A change of insulator within one group's values was 0.63 eV off, against 1.03 eV for predicting no change, but among the metal oxides alone it was hardly better than predicting no change. Barriers for electrons failed the same check (1.6 eV off, no better than no change), and oxynitrides, the interface's own dipole and the other properties are unchecked.", "properties": {"barrier for holes": {"bar": "missed, with an error in a change of 0.63 eV, where 0.5 was allowed and predicting no change gives 1.03", "least_change_taken_as_resolved": "0.65 eV"}}, "failed": {"barrier for electrons": "an error in a change of 1.63 eV, against a bar of 0.50 and 1.60 for predicting no change"}}, "known_limit": "Against 12 measured cases on GaN and SiC, ten of this method's conduction edges were within about 0.8 eV, as often high as low. MgO's was about 3 eV too low, and that of an oxide of Al and Ti 1.5 eV too high. So a change in the barrier for electrons between insulators was no better than predicting none.", "caveats": ["By our own rule, a cell is partly crystallised if its cations' strongest Bragg peak is over half a perfect crystal's. Glassy ones have 0.15 to 0.4 of it, and some lie between.", "The hybrid's gaps of these glasses can miss those of real films by about 2 eV either way. Silica's is 9.9 eV against a measured 8.9 (Afanas'ev and Stesmans, 2000), and MgO's barriers on GaN are 2.3 eV for holes and 0.1 for electrons, against a measured 1.2 and 2.8 (Supardan and colleagues, 2019)."], "quench_ps": 13.8, "partly_crystallised": false, "gap_ev": {"r2scan": 3.095, "hse06": 4.038, "dielectric_dependent_pbe0": 5.168, "dielectric_dependent_pbe0_with_vibrations": 4.938}, "cations": {"Hf": {"anions_around": 5.222, "median_bond_angstrom": 2.056}, "Sr": {"anions_around": 5.444, "median_bond_angstrom": 2.517}}, "largest_force_left_ev_angstrom": 0.05, "structure_from_learned_potential": {"lattice_angstrom": [[12.197, 0.0, 0.0], [0.0, 12.197, 0.0], [0.0, 0.0, 12.197]], "sites_fractional": [["Hf", 0.8042, 0.341, 0.5843], ["O", 0.1764, 0.3157, 0.6346], ["O", 0.2798, 0.9745, 0.8261], ["Sr", 0.0888, 0.6534, 0.7865], ["Sr", 0.1095, 0.7216, 0.4872], ["Sr", 0.7428, 0.4218, 0.2633], ["Sr", 0.0362, 0.1686, 0.5928], ["Sr", 0.7989, 0.5628, 0.7816], ["O", 0.1999, 0.2698, 0.8704], ["O", 0.895, 0.4964, 0.1617], ["O", 0.9995, 0.5835, 0.4064], ["Sr", 0.637, 0.1592, 0.3913], ["O", 0.8857, 0.2476, 0.7006], ["Sr", 0.1014, 0.1639, 0.0033], ["O", 0.2046, 0.4962, 0.7963], ["Sr", 0.366, 0.7976, 0.8118], ["Sr", 0.2867, 0.6008, 0.3001], ["O", 0.0218, 0.8199, 0.1083], ["Hf", 0.0743, 0.8826, 0.2469], ["Sr", 0.0212, 0.3669, 0.7922], ["O", 0.7716, 0.9317, 0.8199], ["O", 0.2724, 0.2529, 0.1273], ["Sr", 0.0541, 0.4294, 0.4957], ["O", 0.4161, 0.3977, 0.9042], ["Sr", 0.9051, 0.9435, 0.4616], ["Hf", 0.4172, 0.2557, 0.2264], ["Sr", 0.1731, 0.8898, 0.9887], ["O", 0.3321, 0.3937, 0.2868], ["Sr", 0.9471, 0.2035, 0.2986], ["Hf", 0.1756, 0.3543, 0.2136], ["Hf", 0.2843, 0.3562, 0.757], ["O", 0.2075, 0.9707, 0.1787], ["Sr", 0.5158, 0.5352, 0.8022], ["O", 0.9068, 0.4727, 0.6399], ["Hf", 0.3323, 0.6072, 0.5957], ["Hf", 0.8583, 0.8277, 0.7239], ["O", 0.0223, 0.0006, 0.9077], ["Sr", 0.3729, 0.1994, 0.9443], ["O", 0.9115, 0.9885, 0.6551], ["O", 0.9139, 0.2767, 0.4785], ["Sr", 0.0137, 0.6313, 0.225], ["O", 0.6606, 0.5978, 0.167], ["O", 0.172, 0.7669, 0.3057], ["O", 0.6199, 0.6267, 0.9412], ["O", 0.9369, 0.811, 0.3269], ["Sr", 0.6651, 0.1981, 0.0846], ["Sr", 0.8002, 0.6271, 0.0375], ["Sr", 0.3589, 0.0559, 0.6658], ["O", 0.6508, 0.1426, 0.8892], ["O", 0.4693, 0.8451, 0.9909], ["Sr", 0.5824, 0.5187, 0.5432], ["Sr", 0.7053, 0.0415, 0.634], ["Sr", 0.4092, 0.9454, 0.1568], ["O", 0.1691, 0.5102, 0.1682], ["O", 0.217, 0.7187, 0.9141], ["Sr", 0.2165, 0.0838, 0.3675], ["Sr", 0.838, 0.6258, 0.4993], ["O", 0.738, 0.442, 0.4627], ["O", 0.1419, 0.2838, 0.3605], ["O", 0.6746, 0.2278, 0.5778], ["O", 0.4712, 0.1347, 0.1204], ["O", 0.0304, 0.0252, 0.331], ["O", 0.4103, 0.1774, 0.3672], ["O", 0.7439, 0.3749, 0.0429], ["O", 0.9043, 0.7368, 0.8516], ["O", 0.7477, 0.7326, 0.6572], ["Sr", 0.1127, 0.9324, 0.7141], ["O", 0.9309, 0.4923, 0.9221], ["Sr", 0.8802, 0.8825, 0.9879], ["Hf", 0.5604, 0.7308, 0.0683], ["O", 0.185, 0.0373, 0.5588], ["Sr", 0.5914, 0.957, 0.8762], ["O", 0.3971, 0.2285, 0.7396], ["Sr", 0.7208, 0.8281, 0.2859], ["O", 0.466, 0.6729, 0.682], ["O", 0.5305, 0.807, 0.2211], ["O", 0.6668, 0.4435, 0.7026], ["Sr", 0.5554, 0.4637, 0.0567], ["O", 0.531, 0.9555, 0.6853], ["O", 0.7624, 0.2084, 0.2539], ["Sr", 0.5745, 0.7981, 0.5654], ["O", 0.9443, 0.2539, 0.9435], ["O", 0.709, 0.976, 0.4457], ["O", 0.7134, 0.8106, 0.0742], ["O", 0.234, 0.7277, 0.6524], ["Sr", 0.2715, 0.5469, 0.9914], ["O", 0.5555, 0.3366, 0.213], ["O", 0.6682, 0.6904, 0.4251], ["Hf", 0.9062, 0.3832, 0.0403], ["O", 0.0327, 0.3014, 0.1436], ["O", 0.4332, 0.6167, 0.1086], ["Sr", 0.5348, 0.6304, 0.3033], ["O", 0.9887, 0.776, 0.6316], ["O", 0.4206, 0.6406, 0.4628], ["Sr", 0.5863, 0.2707, 0.7557], ["O", 0.3926, 0.4526, 0.64], ["Sr", 0.3099, 0.3432, 0.4798], ["Sr", 0.8606, 0.1136, 0.8373], ["O", 0.2238, 0.5386, 0.4881]]}, "structure_after_r2scan": {"lattice_angstrom": [[12.345, 0.243, -0.053], [0.243, 12.002, -0.263], [-0.053, -0.263, 12.115]], "sites_fractional": [["Hf", 0.8103, 0.3293, 0.5586], ["O", 0.1654, 0.3377, 0.6265], ["O", 0.315, 0.0031, 0.9405], ["Sr", 0.0935, 0.6567, 0.7993], ["Sr", 0.0673, 0.7255, 0.4839], ["Sr", 0.7989, 0.4589, 0.2817], ["Sr", 0.0637, 0.1842, 0.5352], ["Sr", 0.7736, 0.5636, 0.7811], ["O", 0.2483, 0.2241, 0.829], ["O", 0.9263, 0.5014, 0.1371], ["O", 0.953, 0.5759, 0.3883], ["Sr", 0.6198, 0.1428, 0.3988], ["O", 0.9157, 0.2309, 0.6559], ["Sr", 0.1456, 0.1532, 0.9735], ["O", 0.1758, 0.4738, 0.8343], ["Sr", 0.3597, 0.8309, 0.8161], ["Sr", 0.2868, 0.6138, 0.3103], ["O", 0.0116, 0.8353, 0.1241], ["Hf", 0.0699, 0.8968, 0.2669], ["Sr", 0.011, 0.3707, 0.7715], ["O", 0.7741, 0.9546, 0.8331], ["O", 0.2944, 0.2639, 0.1217], ["Sr", 0.0508, 0.4409, 0.4852], ["O", 0.4096, 0.394, 0.8753], ["Sr", 0.864, 0.9937, 0.4419], ["Hf", 0.4295, 0.2621, 0.2315], ["Sr", 0.1596, 0.8829, 0.0024], ["O", 0.342, 0.4033, 0.2934], ["Sr", 0.9372, 0.191, 0.2594], ["Hf", 0.1884, 0.3555, 0.2158], ["Hf", 0.285, 0.3648, 0.7556], ["O", 0.2041, 0.9681, 0.1942], ["Sr", 0.4885, 0.5713, 0.8225], ["O", 0.8874, 0.4633, 0.6297], ["Hf", 0.3193, 0.6375, 0.5904], ["Hf", 0.8517, 0.8259, 0.7348], ["O", 0.0409, 0.9829, 0.8753], ["Sr", 0.405, 0.1936, 0.9586], ["O", 0.8953, 0.9624, 0.6431], ["O", 0.9059, 0.2902, 0.431], ["Sr", 0.0202, 0.6419, 0.2232], ["O", 0.6867, 0.5877, 0.167], ["O", 0.1621, 0.7719, 0.3189], ["O", 0.6496, 0.6079, 0.9381], ["O", 0.9413, 0.8334, 0.3524], ["Sr", 0.6709, 0.1649, 0.1124], ["Sr", 0.8253, 0.6331, 0.0298], ["Sr", 0.3385, 0.0882, 0.6928], ["O", 0.5992, 0.1708, 0.914], ["O", 0.4894, 0.8136, 0.9655], ["Sr", 0.5629, 0.5202, 0.5474], ["Sr", 0.6816, 0.0321, 0.6507], ["Sr", 0.3986, 0.9382, 0.1212], ["O", 0.1748, 0.5134, 0.1753], ["O", 0.2349, 0.7173, 0.9214], ["Sr", 0.2423, 0.0787, 0.3662], ["Sr", 0.8152, 0.6289, 0.5162], ["O", 0.7185, 0.4365, 0.4649], ["O", 0.1548, 0.2883, 0.3618], ["O", 0.6881, 0.2184, 0.5812], ["O", 0.4806, 0.1192, 0.1427], ["O", 0.0404, 0.046, 0.3552], ["O", 0.4171, 0.1884, 0.3725], ["O", 0.809, 0.303, 0.1166], ["O", 0.8977, 0.742, 0.8715], ["O", 0.7289, 0.7496, 0.6708], ["Sr", 0.0938, 0.9247, 0.6823], ["O", 0.8817, 0.4622, 0.9138], ["Sr", 0.8705, 0.9004, 0.0022], ["Hf", 0.5767, 0.7153, 0.0614], ["O", 0.1984, 0.0398, 0.5646], ["Sr", 0.5905, 0.9631, 0.8923], ["O", 0.3971, 0.2641, 0.6554], ["Sr", 0.6994, 0.834, 0.2891], ["O", 0.4472, 0.6997, 0.6811], ["O", 0.5217, 0.7879, 0.2095], ["O", 0.6237, 0.4665, 0.7181], ["Sr", 0.6083, 0.4419, 0.0453], ["O", 0.5072, 0.9685, 0.7118], ["O", 0.7701, 0.0838, 0.2708], ["Sr", 0.5574, 0.8071, 0.5582], ["O", 0.9811, 0.2459, 0.9196], ["O", 0.6642, 0.9609, 0.467], ["O", 0.7143, 0.814, 0.0755], ["O", 0.2129, 0.7537, 0.659], ["Sr", 0.2841, 0.5376, 0.0008], ["O", 0.5708, 0.3272, 0.2097], ["O", 0.6549, 0.6854, 0.4231], ["Hf", 0.9297, 0.3631, 0.0377], ["O", 0.0596, 0.2913, 0.1319], ["O", 0.4664, 0.5857, 0.0791], ["Sr", 0.539, 0.6032, 0.2899], ["O", 0.9705, 0.738, 0.6524], ["O", 0.4164, 0.644, 0.4583], ["Sr", 0.567, 0.2867, 0.7469], ["O", 0.3569, 0.4916, 0.6534], ["Sr", 0.3157, 0.3497, 0.4901], ["Sr", 0.8951, 0.1097, 0.8055], ["O", 0.2029, 0.5695, 0.4823]]}, "run_times": ["r²SCAN and HSE06 on the channel's crystal in our DFT code (8 atoms): 8 s on 16 vCPUs (Intel Xeon).", "melt, quench and vibrations of the glass with PET-MAD, 6 runs (99 atoms): 2,639 to 2,759 s each on 4 vCPUs (AMD EPYC).", "r²SCAN relaxation of the glass in our DFT code, 6 runs (99 atoms): 403 to 711 s each on 16 vCPUs (AMD EPYC).", "levels of the glass in our DFT code, once with HSE06 and twice with dielectric-dependent PBE0, 6 runs (99 atoms): 349 to 619 s each on 16 vCPUs (AMD EPYC).", "melt and quench of the insulator on the channel with PET-MAD, 10 runs (268 atoms): 705 to 1,721 s each on 16 vCPUs (AMD EPYC, Intel Xeon).", "r²SCAN relaxation of the stack in our DFT code, 10 runs (364 atoms): 323 to 505 s each on 16 vCPUs (AMD EPYC, Intel Xeon)."]}